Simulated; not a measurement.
{"formula": "Na2Te2O5", "space_group": "C2/c", "property": "point defect", "of": {"defect": "C on O's site", "site": ["O", "8f", 0.1459, 0.4958, 0.248]}, "method": {"name": "r²SCAN supercell at one k-point, searched from several starting structures in PBEsol, corrected for its size, and set against HSE06's band edges", "program": "VASP 6.6.1, with our DFT code for the band edges and the permittivity, and pydefect 0.10.1 for the correction", "known_error": "Twenty-four acceptors' levels were 0.26 eV from measured ones on average, and mostly too deep; formation energies were 0.5 eV off for Schottky and Frenkel pairs, nearly all in halides, and a like calculation of neutral oxygen vacancies was 0.8 eV off."}, "notes": ["The remaining notes are on the crystal's structure and ground state.", "The gap in r²SCAN is typically 20 to 30% too narrow, by our tests."], "caution": "Some of these results are doubtful; see the notes after them.", "values": {"host_band_gap_eV": 4.09, "stable_charges": [4, 3, 2, 0, -2], "further_charges_may_be_stable": true, "transition_levels": [{"charges": "+4/+3", "above_valence_band_eV": 0.07, "below_conduction_band_eV": 4.02}, {"charges": "+3/+2", "above_valence_band_eV": 0.39, "below_conduction_band_eV": 3.7}, {"charges": "+2/0", "above_valence_band_eV": 2.63, "below_conduction_band_eV": 1.46}, {"charges": "0/-2", "above_valence_band_eV": 2.66, "below_conduction_band_eV": 1.43}], "formation_energy_with_fermi_level_at_valence_band_top_eV": {"+4": -0.47, "+3": -0.4, "+2": -0.01, "+1": 2.71, "0": 5.25, "-1": 8.17, "-2": 10.58}, "formation_energy_with_fermi_level_in_mid_gap_eV": 4.08, "growth_for_these_energies": {"favours_the_defect": "most", "chemical_potentials_from_elements_at_0_K_eV": {"C": -1.47, "O": -1.63}, "in_equilibrium_with": ["elemental Te", "solid Na₂Te₄O₉ from the Materials Project", "solid Na₂CO₃ from the Materials Project"]}, "unpaired_electrons": {"+4": 0, "+3": 1, "+2": 0, "0": 0, "-2": 0}, "capture_of_a_carrier": {"charge_before": -2, "captures": "hole", "zero_phonon_line_eV": 2.41, "relaxation_energy_eV": 1.44, "mean_phonon_energy_meV": null, "huang_rhys_factor": null, "classical_barrier_to_nonradiative_capture_eV": null, "emission_peak_if_radiative_eV": 0.97, "emission_width_at_300_K_eV": 0.67}}, "structure": {"cell": {"a": 23.513, "b": 4.894, "c": 9.741, "beta": 102.63}, "sites": [["Na", "8f", 0.0511, 0.0174, 0.4111], ["Na", "8f", 0.1709, 0.0068, 0.706], ["Te", "8f", 0.06, 0.4954, 0.1779], ["Te", "8f", 0.1896, 0.4114, 0.4537], ["O", "8f", 0.046, 0.47, 0.861], ["O", "8f", 0.0523, 0.1194, 0.1549], ["O", "8f", 0.1459, 0.4958, 0.248], ["O", "8f", 0.1475, 0.0989, 0.4621], ["O", "8f", 0.2469, 0.252, 0.3654]], "relaxed_in": "r²SCAN", "starting_structure": "a measured one from the Crystallography Open Database"}, "ground_state": {"method": "r²SCAN", "program": "our DFT code", "energy_above_hull_meV_per_atom": 0, "magnetic_order": "none"}, "notes_on_the_results": {"notes": ["Charges from +4 to −2 were calculated, in a supercell of 72 atoms whose images lie 9.8 Å apart. There, at one mean-value k-point, away from Γ, VASP relaxed 30 defect structures with PBEsol, and then, with r²SCAN, the best at each charge that the defect held. A relaxation stops, often at its first step in the second functional, once it is predicted to gain under 4 meV more in the first or 8 meV in the second, and that gain is counted. One that runs out of steps may have up to 50 meV left. The size correction (after Kumagai and Oba) uses a static permittivity of 6 to 40 by axis. Of three sites it is on the one that is lowest at a charge of −2, by 0.39 and 0.96 eV in PBEsol. Its other charges were started only there, and on another site its levels may differ. Of the five sites that O has, only three were calculated.", "Aligned by the mean electrostatic potential, HSE06's valence-band top lies 0.48 eV below r²SCAN's, and its conduction-band bottom 0.26 eV above r²SCAN's, whose gap is 3.35 eV with the supercell's settings. These values leave out spin–orbit coupling, which narrows the ground state's gap by 0.04 eV. Unless it is said below, a deep level stays put while those edges move, so its depth changes by that edge's shift.", "The level (+2/0) takes more than one electron at once, but there the charge +1 lies 0.09 eV higher, so near that a negative U isn't shown. The level (0/−2) takes more than one electron at once (negative U), and there the charge −1 lies 0.26 eV higher.", "At a charge of −2, it has 3 Te at 2.06 to 2.11 Å and 2 Na at 2.69 Å, where O had 2 Te at 1.99 to 2.08 Å and 2 Na at 2.57 Å, and lies 0.5 Å off the site, and one O atom has moved 0.7 Å away from the defect's site. At a charge of 0, it has 1 O at 1.24 Å and 1 Te at 2.11 Å, where O had 2 Te at 1.99 to 2.08 Å and 2 Na at 2.57 Å (of which 2 Na are now 2.82 to 3.02 Å away and 1 Te is now 2.21 Å away), and 2 O atoms have moved 2.6 Å off their sites. At a charge of +2, it has 2 O at 1.27 Å, 1 Te at 2.13 Å and 1 Na at 2.77 Å, where O had 2 Te at 1.99 to 2.08 Å and 2 Na at 2.57 Å (of which 1 Na is now 3.10 Å away and 1 Te is now 3.43 Å away), and lies 1.4 Å off the site, and 2 O atoms have moved 2.5 to 2.6 Å off their sites. At a charge of +3, with one unpaired electron and 53% of the atoms' spin on one Te, it has 2 O at 1.25 Å and 1 Te at 2.22 Å, where O had 2 Te at 1.99 to 2.08 Å and 2 Na at 2.57 Å (of which 2 Na are now 2.88 to 3.17 Å away and 1 Te is now 3.38 Å away), and lies 1.3 Å off the site, and 2 O atoms have moved 2.4 to 2.6 Å off their sites. At a charge of +4, it has 1 O at 1.15 Å, where O had 2 Te at 1.99 to 2.08 Å and 2 Na at 2.57 Å (of which 2 Na are now 2.83 to 2.87 Å away and 2 Te are now 2.96 to 3.45 Å away), and lies 1.5 Å off the site, and 3 O atoms have moved 0.7 to 0.8 Å off their sites.", "At a charge of −2 the defect can capture a hole from the valence-band top, which frees 2.41 eV. The atoms then rearrange, by 19.6 amu^½ Å in mass-weighted distance, and give 1.44 eV to phonons, so the emission peaks at 0.97 eV. Of that relaxation, 0.34 eV is the correction for the cell's size, mostly for the ions' polarisation beyond it. The motion and its forces are only those within the cell. An atom moves by 1.5 Å or more, so that distance is too long if a like site lies nearer. By the forces that set off that motion, the phonons' mean energy is 28 meV, and so the Huang–Rhys factor is 50. That makes the band 0.48 eV wide at half its height in the cold, and 0.67 eV at 300 K. The two states' parabolas cross 0.16 eV up, which is the classical barrier to capture without light. Any error in HSE06's gap passes into these energies. This capture is at the level (−1/−2), 2.41 eV above the valence-band top and 1.68 eV below the conduction-band bottom. That isn't among the levels above, since the state at a charge of −1 misses being stable by 0.26 eV where it comes nearest. In that state, with one unpaired electron and 67% of the atoms' spin on one C and one O, it has 1 O at 1.30 Å, 2 Te at 2.11 Å and 1 Na at 2.72 Å, where O had 2 Te at 1.99 to 2.08 Å and 2 Na at 2.57 Å (of which 1 Na is now 2.79 Å away), and 2 O atoms have moved 2.5 to 2.7 Å off their sites. One pair of parabolas doesn't describe so long a move, so the phonons' energy, the Huang–Rhys factor and the barrier can't be trusted. The hole is taken from its band's edge, though by this method it first traps itself in this crystal, by 0.44 eV, which would lower the zero-phonon line by as much. In our tests in GaN, this method's emission peaks were 0.15 to 0.9 eV too low.", "That near the valence-band top, and at so high a charge, (+4/+3) may not lie in the gap at all, given the error of the correction for the cell's size.", "O₂ is taken as no richer than at 1000 K and 1 bar, and all else is at 0 K. With the Fermi level less than 0.13 eV above the valence-band top its energy is below zero, so it would form until it had pushed the Fermi level back.", "The size correction reaches 2.1 eV, so the energy at a charge of +4 is less sure. The level (+4/+3) lies inside r²SCAN's own valence band, and would leave the gap if it moved with that edge to HSE06's. The level (+3/+2) lies inside r²SCAN's own valence band, and would leave the gap if it moved with that edge to HSE06's. By this method, the last hole at a charge of +4 and +3 is bound hardly more deeply, if at all, than one that traps itself in the perfect crystal, which gains 0.44 eV with its self-interaction avoided. So it may belong or pass to the host, and those charges may not be stable. No charge more positive than +4 was calculated, though it may reach one, so a level may be missing, and the formation energy too high. Only the nearest neighbours are listed, so longer bonds may be left out. HSE06 often makes so wide a gap too narrow, by a few tenths of an eV or, in the widest, by over 2 eV, so levels may lie further from one edge or both than is given, and one just inside the true gap may be missed. The edges' error also passes into the formation energies of charged states, and of those with a shallow or localised carrier."]}, "run_times": {"this_property": ["Our DFT code, r²SCAN single point (36 atoms, 25 k-points): 34 s on 4 vCPUs (Intel Xeon Platinum 8259CL).", "Our DFT code, HSE06 single point with band energies (36 atoms, 10 k-points, bands at 4 k-points): 4.7 min on 16 vCPUs (Intel Xeon).", "Our DFT code, r²SCAN single point with band energies (36 atoms, 36 k-points, bands at 4 k-points): 36 s on 4 vCPUs (Intel Xeon 6975P-C).", "Our DFT code, r²SCAN DFPT Γ-point phonons, permittivity and Born charges with their ground state (36 atoms, 25 k-points, further k-points of its own for the field's response): 8 s on one H100 GPU.", "pydefect, finite-size charge corrections, 32 runs: 2 to 4 s each on 4 vCPUs, summing to 77 s.", "Its runs, timed or not, include those on the perfect crystal, and any on an element, but not those behind its hull of competing phases."]}}